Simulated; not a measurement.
{"formula": "Nb6PdPt", "space_group": "I4/mmm", "property": "electric field gradients and quadrupole couplings", "method": {"name": "r²SCAN", "program": "our DFT code", "known_error": "These runs use's own PAW data, which differ from the ground state's."}, "notes": ["The gradients are for atoms at rest. Vzz is the tensor's principal value of largest size. A coupling is the size of eQVzz/h, for the isotope's tabulated quadrupole moment Q (Stone, IAEA, INDC(NDS)-0833, 2021). A site's number counts its element's sites in the structure's order.", "Spin–orbit coupling is left out, which can move the gradients at and beside Pt. In our tests it moved some heavy elements' by next to nothing, and Bi's in Bi₂Se₃ by over half.", "We haven't compared a gradient at Pt with measurement, so the known error doesn't cover it."], "caution": "Some of these results are doubtful; see the notes after them.", "values": {"sites": {"Nb1": {"Vzz_1e21_V_per_m2": 6.68, "asymmetry": 0.0, "isotope": "93Nb", "quadrupole_coupling_size_MHz": 51.7, "highest_NQR_line_MHz": 8.62}, "Nb2": {"Vzz_1e21_V_per_m2": 3.2, "asymmetry": 0.75, "isotope": "93Nb", "quadrupole_coupling_size_MHz": 24.8, "highest_NQR_line_MHz": 3.94}, "Pd": {"Vzz_1e21_V_per_m2": -6.88, "asymmetry": 0.0, "isotope": "105Pd", "quadrupole_coupling_size_MHz": 110, "highest_NQR_line_MHz": 32.9}, "Pt": {"Vzz_1e21_V_per_m2": -15.2, "asymmetry": 0.0, "Vzz_axis": "along c (towards a neighbouring Nb)"}}}, "structure": {"cell": {"a": 4.693, "c": 12.561}, "sites": [["Nb", "4e", 0, 0, 0.25], ["Nb", "8g", 0, 0.5, 0.1269], ["Pd", "2a", 0, 0, 0], ["Pt", "2b", 0, 0, 0.5]], "relaxed_in": "r²SCAN", "starting_structure": "a calculated one from the Alexandria database"}, "ground_state": {"method": "r²SCAN", "program": "our DFT code", "energy_above_hull_meV_per_atom": 106, "magnetic_order": "none"}, "notes_on_the_results": {"notes": ["By Löwdin's projections in our DFT code, Pt's d orbitals hold 8.84 electrons, and dxy + dx²−y² − (dxz + dyz)/2 − dz² is +0.06, with z along the axis of Vzz. These counts move charge from anions to cations, so they compare only between sites with like neighbours, and to about 0.03 electron. A positive imbalance makes Vzz more positive, but uneven p orbitals, which aren't counted, often outweigh it.", "The gradient at Pd and Pt is what is left of large parts that cancel. In our repeats of gradients over 0.3 × 10²¹ V/m² that passed our other checks, our DFT code's and VASP's sizes differed by over a quarter at 3 of 36 sites of Pd.", "At Nb1, Nb2 and Pd, a coarser mesh of k-points may change the gradient by up to a quarter, or by 0.04 × 10²¹ V/m² where it is small.", "The remaining notes are on the crystal's structure and ground state.", "Another structure of this formula, one from the Materials Project in space group Pm-3, lies 82 meV per atom below the crystal."]}, "run_times": {"this_property": ["Our DFT code, r²SCAN single point with electric field gradients (8 atoms, 3,087 k-points): 1.8 min on 4 vCPUs (Intel Xeon).", "Our DFT code, r²SCAN single point with electric field gradients on a coarser k-mesh as a check (8 atoms, 1,600 k-points): 62 s on 4 vCPUs (Intel Xeon).", "Our DFT code, r²SCAN single point (8 atoms, 800 k-points): 36 s on 4 vCPUs (Intel Xeon).", "Together these used 14 vCPU-minutes."]}}